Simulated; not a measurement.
{"formula": "ScZrCu4Ga2", "space_group": "P-6m2", "property": "orbital make-up of the electronic states", "method": {"name": "r²SCAN, with Löwdin's projections of the states", "program": "our DFT code", "known_error": "In our tests on 61 crystals, our DFT code and VASP agreed within 0.05 eV on a centre and 1 point on a share nine times in ten, but another choice of orbitals often changes a share by 10 to 60% of itself, and typically moves a centre by 0.1 eV, or by 0.3 for an early metal's d and 0.7 for a metal's p."}, "notes": ["Our DFT code projects the states on free atoms' orbitals, made orthogonal by Löwdin's method, and our own script averages over energy, so counts and shares are approximate.", "A shell's centre is the mean energy of the middle 80% of its filled states, over all its element's atoms, and its marks are the means around their 10% and 90% points. Its count includes its share of the bonds, so a formally empty shell has one too.", "Energies are from the Fermi level, and states are counted down to −12 eV, or −17 for Sc 3d, Zr 4d, Ga 4s and Ga 4p. A shell may have gaps between its marks, so its centre is a mean and needn't be a level. Weight in a distant band can pull a mark far out, and the centre too.", "Densities of states are of both spins, and are converged to about 5%, except beside narrow peaks and in dips. Those at the Fermi level are averaged over about 0.1 eV, so beside a steep edge they take in its tail.", "The rest of the states lies in shells that aren't named, such as most elements' outer s, or in no orbital, as between the atoms. Most metals' empty p shells aren't projected on, so their neighbours' counts and shares take in part of that weight.", "The d shell of Sc is wide enough to take in part of the neighbours' states, so its weight in the filled states and at the Fermi level can be too high."], "values": {"filled_shells": {"Sc 3d": {"electrons_per_atom": 1.9, "centre_eV": -2.1, "lower_mark_eV": -5.4, "upper_mark_eV": -0.3}, "Zr 4d": {"electrons_per_atom": 3.2, "centre_eV": -2.36, "lower_mark_eV": -5.8, "upper_mark_eV": -0.3}, "Cu 3d": {"electrons_per_atom": 9.7, "centre_eV": -3.54, "lower_mark_eV": -4.4, "upper_mark_eV": -2.6}, "Ga 4s": {"electrons_per_atom": 1.3, "centre_eV": -7.0, "lower_mark_eV": -8.9, "upper_mark_eV": -2.3}, "Ga 4p": {"electrons_per_atom": 2.8, "centre_eV": -2.97, "lower_mark_eV": -5.9, "upper_mark_eV": -0.5}}, "states_at_the_fermi_level_per_eV_per_atom": 0.35, "mean_states_per_eV_per_atom_in_ranges_from_the_fermi_level": {"−1.5 to 0 eV": 0.52, "−0.3 to 0 eV": 0.49, "0 to 0.3 eV": 0.36, "0 to 1.5 eV": 0.3}, "shares_at_the_fermi_level_percent": {"Ga 4p": 27, "Zr 4d": 25, "Sc 3d": 22, "Cu 3d": 15, "Ga 4s": 1, "the rest": 11}, "states_at_the_fermi_level_per_eV_per_atom_of_its_element": {"Sc 3d": 0.61, "Zr 4d": 0.71, "Cu 3d": 0.1, "Ga 4s": 0.014, "Ga 4p": 0.38}}, "structure": {"cell": {"a": 4.178, "c": 8.005}, "sites": [["Sc", "1a", 0, 0, 0], ["Zr", "1d", "1/3", "2/3", 0.5], ["Cu", "2g", 0, 0, 0.3365], ["Cu", "2h", "1/3", "2/3", 0.1606], ["Ga", "2i", "2/3", "1/3", 0.2631]], "relaxed_in": "r²SCAN", "starting_structure": "a calculated one from the Open Quantum Materials Database"}, "ground_state": {"method": "r²SCAN", "program": "our DFT code", "energy_above_hull_meV_per_atom": 22, "magnetic_order": "none"}, "notes_on_the_results": {"notes": ["Within 1.5 eV of the Fermi level the density of states, per eV and atom and averaged over about 0.1 eV, is highest (0.60) at −0.65 eV. Within 1.5 eV of the Fermi level it is lowest (0.18) at +0.85 eV."]}, "run_times": {"this_property": ["Our DFT code, r²SCAN single point with density of states (8 atoms, 500 k-points, 2,592-point k-mesh for the density of states): 84 s on 4 vCPUs (AMD EPYC)."]}}